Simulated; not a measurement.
{"formula": "CaLaMnNbO6", "space_group": "Pc", "property": "effective masses", "method": {"name": "r²SCAN+U without spin–orbit coupling or phonons, as the bare bands' conductivity masses, averaged over each edge's carriers at 300 K", "program": "The DFT code and BoltzTraP2 26.3.1"}, "notes": ["A carrier's mass is the harmonic mean over directions.", "The distance to the next band is the least at one k-point, among the states within 0.1 eV of the edge.", "The masses are averaged over magnetic domains.", "The moments are held in their order, which a real crystal may have lost at 300 K. Another order, even of nearly the same energy, can halve or double a heavy mass.", "These masses can depend strongly on the U, and with the same U two codes differed by a quarter in one of our tests. Real carriers in such a crystal may hop as small polarons, which are left out.", "The remaining notes are on the crystal's structure and ground state.", "In our tests on oxides of divalent Mn or Ni, the gap in r²SCAN with a U was mostly too narrow, by up to 1.8 eV.", "r²SCAN+U can choose the wrong magnetic order, or give one to a crystal that really has none."], "caution": "Some of these results are doubtful; see the notes after them.", "values": {"electron_mass_mₑ": 4.6, "electron_masses_by_direction_mₑ": {"along b": 3.8, "at 15° from c": 4.3, "at 15° from the normal to the bc plane": 6.8}, "electron_density_of_states_mass_mₑ": 4.1, "effective_density_of_conduction_states_at_300_K_per_cm3": 2.1e+20, "distance_to_the_next_conduction_band_of_its_spin_eV": 0.03, "hole_mass_mₑ": 5.9, "hole_masses_by_direction_mₑ": {"at 6° from a": 4.0, "at 6° from the normal to the ab plane": 5.9, "along b": 11}, "hole_density_of_states_mass_mₑ": 11, "effective_density_of_valence_states_at_300_K_per_cm3": 8.6e+20, "distance_to_the_next_valence_band_of_its_spin_eV": 0.0}, "structure": {"cell": {"a": 5.579, "b": 5.761, "c": 9.724, "beta": 124.86}, "sites": [["Ca", "2a", 0, 0.1952, 0], ["La", "2a", 0.4706, 0.2987, 0.4962], ["Mn", "2a", 0.2329, 0.2492, 0.7487], ["Nb", "2a", 0.7317, 0.2468, 0.2466], ["O", "2a", 0.0685, 0.0539, 0.2978], ["O", "2a", 0.3947, 0.4363, 0.1996], ["O", "2a", 0.4872, 0.0363, 0.693], ["O", "2a", 0.5999, 0.2833, 0.0102], ["O", "2a", 0.8762, 0.21, 0.4873], ["O", "2a", 0.9758, 0.4663, 0.8058]], "relaxed_in": "r²SCAN+U (U = 1.7 eV on Mn)", "starting_structure": "a calculated one from the Materials Project"}, "ground_state": {"method": "r²SCAN+U", "program": "dft", "energy_above_hull_meV_per_atom": 0, "magnetic_order": "antiferromagnetic"}, "notes_on_the_results": {"notes": ["The magnetic cell is twice as large as the crystal's primitive cell. That folds the bands, so the next band can be the same one, brought from another wavevector."], "on_the_method": {"known_error": "We have no test on magnets or on bands as narrow as its electrons' and holes', whose masses depend strongly on the functional and the U, and whose real carriers often hop as small polarons."}}, "run_times": {"this_property": ["r²SCAN+U single point with band energies, 5 runs (40 atoms, 96 k-points, spin-polarised): from 4.1 min (bands at 61 k-points) to 11 min (bands at 320 k-points) on 16 vCPUs (AMD EPYC), summing to 41 min.", "BoltzTraP2, band interpolation and Boltzmann transport (40 atoms, 26 bands, 472 irreducible k-points): 9 s on 4 vCPUs (AMD EPYC).", "Together these used 11 vCPU-hours."]}}